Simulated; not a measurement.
{"formula": "BaTi(BO3)2", "space_group": "R-3", "property": "point defect", "of": {"defect": "Sm on Ba's site"}, "method": {"name": "HSE06 supercell at one k-point, with the atoms held where r²SCAN left them after a search in PBEsol, and corrected for its size, with the 4f electrons of Sm held in the core, as many as Sm³⁺ has", "program": "VASP 6.6.1, with our DFT code for the band gap and the permittivities, and pydefect 0.10.1 for the correction", "known_error": "This sort of defect wasn't checked systematically, but donors' levels deeper than 0.1 eV were 0.3 eV from measured ones on average, and anion vacancies' 0.5 eV; any level at which the 4f shell of Sm gains or loses an electron is missing, and so is any charge that needs one."}, "notes": ["Charges from +1 to −1 were calculated, in a supercell of 80 atoms whose images lie 10.1 Å apart. There, at one mean-value k-point, away from Γ, VASP relaxed eleven defect structures with PBEsol, and then, with r²SCAN, the best at each charge that the defect held. A relaxation stops, often at its first step in the second functional, once it is predicted to gain under 4 meV more in the first or 8 meV in the second, and that gain is counted. One that runs out of steps may have up to 50 meV left. The size correction (after Kumagai and Oba) uses a static permittivity of 15.0 to 17.6 by axis.", "Only the nearest neighbours are listed, so longer bonds may be left out.", "In such a compound of Ti, HSE06's gap may be too wide as well as too narrow, and the levels' depths err with it.", "The remaining notes are on the crystal's structure and ground state.", "The gap in r²SCAN is typically 20 to 30% too narrow, by our tests."], "caution": "Some of these results are doubtful; see the notes after them.", "values": {"host_band_gap_eV": 4.24, "stable_charges": [1, 0], "further_charges_may_be_stable": true, "transition_levels": [{"charges": "+1/0", "above_valence_band_eV": 3.47, "below_conduction_band_eV": 0.76}]}, "structure": {"cell": {"a": 5.039, "c": 16.418}, "sites": [["Ba", "3a", 0, 0, 0], ["Ti", "3b", 0, 0, 0.5], ["B", "6c", 0, 0, 0.2339], ["O", "18f", 0.0239, 0.4671, 0.9035]], "relaxed_in": "r²SCAN", "starting_structure": "a measured one from the Crystallography Open Database"}, "ground_state": {"method": "r²SCAN", "program": "our DFT code", "energy_above_hull_meV_per_atom": 0, "magnetic_order": "none"}, "notes_on_the_results": {"notes": ["The perfect crystal gains by a distortion that a defect or a carrier set off in another calculation, so it is probably unstable at 0 K, and these numbers are for the undistorted form.", "VASP then ran HSE06 on two of the defect's structures and on the perfect cell, with the atoms held. Those are the states that were stable in r²SCAN or might become so, and the hybrid hasn't tested any other charge. The valence-band top is the perfect cell's highest level, moved by r²SCAN's step from its k-point to the true top, and the gap of 4.2 eV is HSE06's by our DFT code.", "As the Fermi level rises through the gap, the defect's charge goes from +1 to 0. (+1/0) lies 3.47 eV above the valence-band top and 0.76 eV below the conduction-band bottom. No negative state was found to be stable in the gap (but no starting structure put a second electron into the first one's distortion).", "Counting from the valence-band top, the study from r²SCAN's energies, in the same gap, has (+1/0) at 3.28 eV. That study's energy at a charge of 0 isn't plain r²SCAN's, whose self-interaction tends to spread a carrier. The trapped electron's energy is taken from its orbital, as calculated in the same structure without that carrier.", "At a charge of +1, it has 9 O at 2.42 to 3.16 Å and 6 B at 2.98 to 3.50 Å, where Ba had 12 O at 2.79 to 3.17 Å and 6 B at 3.34 Å (of which 3 O are now 3.43 to 3.55 Å away), and lies 0.3 Å off the site. At a charge of 0, with one unpaired electron and 95% of the atoms' spin on one Ti, it has 8 O at 2.43 to 2.75 Å and 5 B at 2.88 to 3.48 Å, where Ba had 12 O at 2.79 to 3.17 Å and 6 B at 3.34 Å (of which 1 B is now 3.89 Å away and 4 O are now 3.23 to 3.77 Å away), and lies 0.6 Å off the site.", "With self-interaction taken out, the study in r²SCAN traps an electron 0.96 eV from the conduction-band bottom, at a charge of 0. Methods can differ by half an eV or more on such a carrier, even on one structure.", "The 4f electrons of Sm are held in the core, so any band edge, level or trapping that they would bring is left out. At a charge of −1 the extra electrons spread widely from each of the search's usual starting structures that settled in PBEsol, whose conduction band lies too low. So four distorted starting structures were relaxed again at a k-point where that band lies 0.14 eV higher. None gave a settled structure with those electrons localised in the gap. A DX centre isn't ruled out."]}, "run_times": {"this_property": ["Our DFT code, r²SCAN single point (10 atoms, 81 k-points): 4 s on 4 vCPUs (Intel Xeon 6975P-C).", "Our DFT code, HSE06 single point with band energies (10 atoms, 81 k-points, bands at 1 k-point): 4.9 min on 16 vCPUs (AMD EPYC).", "Our DFT code, r²SCAN single point with band energies (10 atoms, 196 k-points, bands at 4 k-points): 7 s on 4 vCPUs (AMD EPYC).", "Our DFT code, r²SCAN DFPT Γ-point phonons, permittivity and Born charges with their ground state (10 atoms, 162 k-points, further k-points of its own for the field's response): 4 s on one H100 GPU.", "pydefect, finite-size charge corrections, 20 runs: 2 to 3 s each on 4 vCPUs (AMD EPYC), summing to 41 s.", "Its runs, timed or not, include those on the perfect crystal, and the semilocal search for the defect's structures."]}}